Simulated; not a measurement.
{"formula": "Ba8Ag3Au", "space_group": "R-3m", "property": "relaxed structure and formation energy", "method": {"name": "r²SCAN+rVV10", "program": "dft", "known_error": "On layered crystals in our tests, it missed measured formation enthalpies by 0.08 eV per atom and volumes by 1.9% on average. Its competing phases and elements may have used any of our builds. Put on one zero, their energies agreed within 0.13 meV per atom in nine of ten, but about one magnetic run in fifty ended in another state."}, "notes": ["A learned potential took the relaxation's first steps, and DFT finished it. No distortion of lower symmetry was looked for, except any that an order of spins or orbitals brings, so the crystal may be unstable against one.", "The values with spin–orbit coupling rest on a further run, with no atom moved and the spins started along c. All the others leave it out.", "The hull is built from a list of measured and predicted phases of these elements, in the same method. Most of those were relaxed by a learned potential and then loosely by DFT, which in a few left the potential's cell as it was.", "In our tests the cohesive energies of 22 transition metals missed by 0.4 eV per atom on average, and a compound carries its elements' errors in proportion.", "The states at the Fermi level are averaged over about 0.1 eV.", "A label such as Ba1 counts that element's sites, in the structure's order.", "The formation energy is relative to bcc Ba, fcc Ag and fcc Au.", "Our list of phases has no other structure of this formula, so none was compared.", "r²SCAN+rVV10 can give a metal moments that are too large, or that the real one lacks, and can choose the wrong order."], "caution": "Some of these results are doubtful; see the notes after them.", "values": {"formation_energy_eV_per_atom": -0.197, "energy_above_hull_meV_per_atom": 58, "cohesive_energy_eV_per_atom": 2.79, "band_gap_eV": 0.0, "states_at_fermi_level_per_eV_per_atom": 0.73, "unenhanced_sommerfeld_coefficient_mJ_per_K2_per_mol_of_atoms": 1.71, "density_g_per_cm3": 4.53, "volume_Å3_per_atom": 49.43, "magnetic_order": "ferromagnetic", "kind_of_order_is_decided_in_this_method": false, "net_moment_μB_per_formula_unit": 1.02, "formation_energy_with_spin_orbit_eV_per_atom": -0.196, "band_gap_with_spin_orbit_eV": 0.0, "dimensions_of_bonding": 2, "is_polar": false, "nearest_neighbours_Å": {"Ba–Au": 3.26, "Ba–Ag": 3.32}, "neighbours": {"Ba1": "3 Ag at 3.32 Å", "Ba2": "1 Au at 3.26 Å and 2 Ag at 3.33 Å", "Ag": "6 Ba (2 at 3.32 and 4 at 3.33 Å) [octahedron, angles 86 to 94°]", "Au": "6 Ba at 3.26 Å [octahedron]"}, "lowest_mixture_of_other_formulas": [{"formula": "BaAg", "space_group": "Pnma", "share_of_atoms": 0.5, "formation_energy_eV_per_atom": -0.242, "structure_is_from": "the Materials Project"}, {"formula": "Ba6Au", "space_group": "Pnma", "share_of_atoms": 0.389, "formation_energy_eV_per_atom": -0.232, "structure_is_from": "Alexandria"}, {"formula": "Ba3Au", "space_group": "P6_322", "share_of_atoms": 0.111, "formation_energy_eV_per_atom": -0.397, "structure_is_from": "our own calculations"}], "energy_above_that_mixture_meV_per_atom": 58}, "structure": {"cell": {"a": 9.564, "c": 22.463}, "sites": [["Ba", "6c", 0, 0, 0.2486], ["Ba", "18h", 0.1635, 0.8365, 0.5809], ["Ag", "9d", 0.5, 0, 0.5], ["Au", "3b", 0, 0, 0.5]], "relaxed_in": "r²SCAN+rVV10", "before_relaxation": {"source": "a calculated one from the Alexandria database", "space_group": "R-3m", "cell": {"a": 9.758, "c": 22.645}, "sites": [["Ba", "6c", 0, 0, 0.2473], ["Ba", "18h", 0.1635, 0.8365, 0.58], ["Ag", "9d", 0.5, 0, 0.5], ["Au", "3b", 0, 0, 0.5]]}}, "notes_on_the_results": {"notes": ["A rougher run with slight opposed spins ended close enough in energy to parallel spins that those may not be the lowest, so the kind of order isn't decided.", "The strongest bonds, judged by their lengths, form layers, and the shortest contact between those is Ba–Ba at 4.69 Å.", "Its states at the Fermi level have no value with spin–orbit coupling, since the ground state and the further runs with it and without it don't all have the same net moment, which may or may not be the coupling's doing."]}, "run_times": {"relaxation_and_ground_state": ["The learned potential PET-MAD, first guess at the structure, which DFT may not use (12 atoms): 10 s on 4 vCPUs (AMD EPYC).", "r²SCAN+rVV10 single point, 2 runs (12 atoms): 16 s (4×4×4 k-mesh, light settings) and 30 s (16 k-points, spin-polarised) on 4 vCPUs (AMD EPYC).", "r²SCAN+rVV10 single point, 6 runs (spin-polarised, light settings): from 12 s (12 atoms, 4×4×4 k-mesh) to 85 s (24 atoms, 32 k-points) on 16 vCPUs (AMD EPYC), summing to 3.8 min.", "r²SCAN+rVV10 relaxation, 5 runs (12 atoms): from 16 s (196 k-points, 2 steps) to 55 s (196 k-points, spin-polarised, 2 steps) on 16 vCPUs (AMD EPYC), summing to 2.5 min.", "r²SCAN+rVV10 single point with band energies (12 atoms, 196 k-points, bands at 60 k-points, spin-polarised): 45 s on 16 vCPUs (AMD EPYC).", "r²SCAN+rVV10 single point with density of states (12 atoms, 50 k-points, 400-point k-mesh for the density of states, spin-polarised): 33 s on 16 vCPUs (AMD EPYC).", "r²SCAN+rVV10+SOC single point with density of states (12 atoms, 50 k-points, 400-point k-mesh for the density of states): 1.8 min on 16 vCPUs (AMD EPYC).", "Together these used 2.6 vCPU-hours."]}}